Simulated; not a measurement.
{"formula": "K3Na2SnBi3", "space_group": "Ibca", "property": "band gap", "method": {"name": "HSE06, without phonons or spin–orbit coupling, but for the values that name the coupling", "program": "dft", "known_error": "In our tests on 56 compounds of Tl, Pb or Bi, HSE06 without spin–orbit coupling missed the measured gap by 0.5 eV on average, and was usually too wide."}, "notes": ["The change that spin–orbit coupling makes to the gap is from HSE06 made self-consistent with it.", "In our tests on 16 gaps under 4 eV, HSE06 with the coupling was 0.2 eV narrower than measured on average, and it can be 1 eV narrower in an ionic crystal."], "caution": "Some of these results are doubtful; see the notes after them.", "values": {"band_gap_eV": 0.46, "gap_type": "direct", "valence_top_at": "Γ", "conduction_bottom_at": "Γ", "least_direct_gap_eV": 0.46, "band_gap_with_spin_orbit_eV": 0.0}, "structure": {"cell": {"a": 7.137, "b": 16.844, "c": 21.451}, "sites": [["K", "8d", 0.25, 0.0766, 0], ["K", "16f", 0.2171, 0.0783, 0.3343], ["Na", "8e", 0, 0.25, 0.2528], ["Na", "8e", 0, 0.25, 0.412], ["Sn", "8e", 0, 0.25, 0.0825], ["Bi", "8d", 0.25, 0.3529, 0], ["Bi", "16f", 0.2124, 0.1371, 0.1601]], "relaxed_in": "r²SCAN+rVV10", "starting_structure": "a calculated one from the Materials Project"}, "ground_state": {"method": "r²SCAN+rVV10", "program": "dft", "energy_above_hull_meV_per_atom": 0, "band_gap_eV": 0.3, "band_gap_with_spin_orbit_eV": 0.0, "magnetic_order": "none"}, "notes_on_the_results": {"notes": ["With the coupling, any gap is under 0.05 eV."]}, "run_times": {"this_property": ["HSE06 single point with band energies, 2 runs (36 atoms, bands at 5 k-points): 75 s (9 k-points) and 79 s (3 k-points) on 32 vCPUs (AMD EPYC).", "HSE06+SOC single point with band energies (36 atoms, 9 k-points, bands at 1 k-point): 27 min on 8 vCPUs (Intel Xeon).", "Together these used 5.0 vCPU-hours."]}}